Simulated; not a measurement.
{"formula": "V3GaC", "space_group": "Cmcm", "property": "relaxed structure and formation energy", "method": {"name": "r²SCAN", "program": "dft", "known_error": "On alloys and other crystals with few anions or none in our tests, it missed measured formation enthalpies by 0.05 eV per atom and volumes by 1.5% on average. Its competing phases and elements may have used one too. Put on one zero, their energies agreed within 0.13 meV per atom in nine of ten, but about one magnetic run in fifty ended in another state."}, "notes": ["A learned potential took the relaxation's first steps, and DFT finished it. No distortion of lower symmetry was looked for, except any that an order of spins or orbitals brings, so the crystal may be unstable against one.", "The hull is built from a list of measured and predicted phases of these elements, in the same method. Most of those were relaxed by a learned potential and then loosely by DFT, which in a few left the potential's cell as it was.", "In our tests the cohesive energies of 22 transition metals missed by 0.4 eV per atom on average, and a compound carries its elements' errors in proportion.", "The states at the Fermi level are averaged over about 0.1 eV.", "A label such as V1 counts that element's sites, in the structure's order.", "The formation energy is relative to bcc V, α-Ga and graphite."], "values": {"formation_energy_eV_per_atom": -0.486, "energy_above_hull_meV_per_atom": 15, "cohesive_energy_eV_per_atom": 5.38, "band_gap_eV": 0.0, "states_at_fermi_level_per_eV_per_atom": 0.54, "unenhanced_sommerfeld_coefficient_mJ_per_K2_per_mol_of_atoms": 1.28, "density_g_per_cm3": 6.49, "volume_Å3_per_atom": 11.99, "magnetic_order": "none", "dimensions_of_bonding": 3, "is_polar": false, "nearest_neighbours_Å": {"V–C": 2.0, "V–Ga": 2.57}, "neighbours": {"V1": "2 C at 2.02 Å (157° apart), 3 Ga (2 at 2.57 and 1 at 2.99 Å) and 10 V (4 at 2.80, 4 at 2.89 and 2 at 2.97 Å)", "V2": "2 C at 2.00 Å (96° apart), 3 Ga (2 at 2.57 and 1 at 2.60 Å) and 9 V at 2.69 to 2.97 Å", "Ga": "9 V (6 at 2.57, 2 at 2.60 and 1 at 2.99 Å) and 2 Ga at 2.97 Å", "C": "6 V (4 at 2.00 and 2 at 2.02 Å) [CV₆ octahedron, angles 84 to 96°]"}, "lowest_mixture_of_other_formulas": [{"formula": "V2GaC", "space_group": "P6_3/mmc", "share_of_atoms": 0.533, "formation_energy_eV_per_atom": -0.586, "structure_is_from": "the Materials Project"}, {"formula": "V3Ga", "space_group": "Fm-3m", "share_of_atoms": 0.267, "formation_energy_eV_per_atom": -0.278, "structure_is_from": "our own calculations"}, {"formula": "V2C", "space_group": "Pnma", "share_of_atoms": 0.2, "formation_energy_eV_per_atom": -0.572, "structure_is_by_analogy": true}], "energy_above_that_mixture_meV_per_atom": 15}, "structure": {"cell": {"a": 2.971, "b": 10.171, "c": 7.938}, "sites": [["V", "4c", 0, 0.0395, 0.25], ["V", "8f", 0, 0.3719, 0.041], ["Ga", "4c", 0, 0.7456, 0.25], ["C", "4a", 0, 0, 0]], "relaxed_in": "r²SCAN", "before_relaxation": {"source": "a calculated one from the Alexandria database", "space_group": "Cmcm", "cell": {"a": 2.984, "b": 10.277, "c": 8.002}, "sites": [["V", "4c", 0, 0.039, 0.25], ["V", "8f", 0, 0.3725, 0.0394], ["Ga", "4c", 0, 0.7462, 0.25], ["C", "4a", 0, 0, 0]]}}, "notes_on_the_results": {"notes": ["The V₂C in the mixture lies 9 meV per atom below a measured form, which is in space group Pbcn (COD 1533881).", "Learned potentials relaxed some other structures of this formula and put them higher, and DFT didn't calculate them. The nearest is in space group Pm-3m, and is estimated to lie about 165 meV per atom higher.", "The relaxed crystal is itself among the listed phases, one from Alexandria.", "No state is clearly lower than this one, of those found from 11 collinear starts."]}, "run_times": {"relaxation_and_ground_state": ["The learned potential PET-OMat, first guess at the structure, which DFT may not use (10 atoms): 12 s on 4 vCPUs (Intel Xeon).", "r²SCAN single point, 15 runs: from 8 s (10 atoms, 96 k-points, spin-polarised) to 2.4 min (10 atoms, 800 k-points, spin-polarised) on 4 vCPUs, summing to 9.2 min.", "r²SCAN single point (40 atoms, 72 k-points, spin-polarised, light settings): 33 s on 16 vCPUs (AMD EPYC).", "r²SCAN relaxation (10 atoms, 288 k-points, 7 steps): 22 s on 4 vCPUs (Intel Xeon Platinum 8488C).", "r²SCAN single point with band energies (10 atoms, 432 k-points, bands at 318 k-points): 30 s on 4 vCPUs (Intel Xeon 6975P-C).", "Together these used 50 vCPU-minutes."]}}